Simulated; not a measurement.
{"formula": "Ba2CuAl7", "space_group": "P-4m2", "property": "plasma frequency and Fermi velocity", "method": {"name": "r²SCAN", "program": "The DFT code and BoltzTraP2 26.3.1", "known_error": "In our tests on 28 metals, its plasma frequencies missed the measured ones by 13% in the median and were mostly too high, most of all in the magnets Fe and FeSn, at 1.7 and 2.6 times the measured."}, "notes": ["BoltzTraP2 interpolated the bands from 3759 irreducible k-points. The sums over the Fermi surface are at 300 K, without spin–orbit coupling. The plasma frequency is Drude's, unscreened. All electrons are taken to have one mean free path λ, which isn't calculated. Correlations that make electrons heavier are left out."], "structure": {"cell": {"a": 4.51, "c": 11.29}, "sites": [["Ba", "2g", 0, 0.5, 0.2468], ["Cu", "1a", 0, 0, 0], ["Al", "1b", 0.5, 0.5, 0], ["Al", "1c", 0.5, 0.5, 0.5], ["Al", "1d", 0, 0, 0.5], ["Al", "2g", 0, 0.5, 0.6349], ["Al", "2g", 0, 0.5, 0.8797]], "relaxed_in": "r²SCAN", "starting_structure": "a calculated one from the Alexandria database"}, "values": {"plasma_frequency_eV": 3.5, "rms_fermi_velocity_1e5_m_per_s": 5.48, "resistivity_times_mean_free_path_1e-16_ohm_m2": 23.4, "lowest_plasma_frequency_eV": 2.63, "highest_plasma_frequency_eV": 3.86, "resistivity_times_mean_free_path_along_best_axis_1e-16_ohm_m2": 19.7, "resistivity_times_mean_free_path_along_worst_axis_1e-16_ohm_m2": 37.9}, "ground_state": {"method": "r²SCAN", "program": "dft", "energy_above_hull_meV_per_atom": 61, "magnetic_order": "none"}, "notes_on_the_results": {"notes": ["The plasma frequency is 3.86 eV in the ab plane and 2.63 along c, with a root mean square of 3.50. On their own k-mesh, these sums have 0.36 states per eV and atom at the Fermi level.", "The resistivity times λ is 19.7 × 10⁻¹⁶ Ω m² in the ab plane and 37.9 along c, with a harmonic mean of 23.4."]}, "run_times": {"this_property": ["r²SCAN single point with band energies (10 atoms, 196 k-points, bands at 42 k-points): 31 s on 4 vCPUs (Intel Xeon).", "r²SCAN single point with band energies, 11 runs (10 atoms, 196 k-points): from 9 s (bands at 105 k-points) to 49 s (bands at 1,879 k-points) on 16 vCPUs (AMD EPYC), summing to 3.6 min.", "BoltzTraP2, band interpolation and Boltzmann transport, 5 runs (10 atoms, 4 bands): from 4 s (42 irreducible k-points) to 17 s (1,440 irreducible k-points) on 4 vCPUs (AMD EPYC), summing to 36 s.", "BoltzTraP2, band interpolation and Boltzmann transport (10 atoms, 4 bands, 3,759 irreducible k-points): 1.7 min on 32 vCPUs (AMD EPYC).", "Together these used 2.0 vCPU-hours."]}}